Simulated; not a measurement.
{"formula": "HfTi2AlC", "space_group": "P4/mmm", "property": "optical response and colour of a metal", "method": {"name": "r²SCAN", "program": "dft", "known_error": "In our tests on 21 metals, its reflectance near 633 nm missed the measured one by 4 percentage points in the median, but by 19 to 28 in copper, TiN and AuAl₂, and in an earlier test by 38 in VN."}, "notes": ["The spectrum is that of independent particles, without local fields or spin–orbit coupling. The free electrons' damping isn't calculated, but taken as 0.1 eV. The transitions between bands are smeared by 0.1 eV, and their lifetimes, which would smooth peaks and dips, are left out.", "A reflectance is a flat surface's at normal incidence, and the colour is that of its mirror reflection in daylight. They and ε are means over polarisations. The film is free-standing and has that mean ε, and the sunlight is AM1.5G. The sphere is far smaller than the wavelength, and a value for a range is a mean over photon energy.", "The lowest plasmon is taken as the first energy at which ε₁ rises through zero with an ε₂ under 2, or under 5 if that zero is sharp. The strongest peak of energy loss can lie far higher. Over 8 eV ε₁ often grazes zero, so the plasmon can be many eV wide, and another zero could have counted. Its energy hasn't been tested against measurement."], "values": {"unscreened_plasma_energy_of_free_electrons_eV": 3.35, "least_unscreened_plasma_energy_over_polarisations_eV": 3.21, "polarisation_of_plasmon_and_onset": "along c", "lowest_plasmon_eV": 10.21, "interband_onset_eV": null, "reflectance_percent": {"450 nm": 54, "550 nm": 50, "633 nm": 48, "650 nm": 47}, "permittivity_at_633_nm": {"ε1": 16, "ε2": 19}, "interband_ε2": {"0.5 eV": 21, "0.75 eV": 19, "1 eV": 18, "1.25 eV": 16, "1.5 eV": 13, "2 eV": 20, "3 eV": 18, "5 eV": 6.9}, "colour_CIELAB": {"L*": 76, "a*": 0, "b*": -4, "C*": 4}, "sunlight_absorbed_by_an_opaque_piece_percent": 51, "daylight_through_a_10_nm_film_percent": 20, "width_of_hyperbolic_range_eV": 0.0, "absorption_of_a_small_sphere_in_water_um2_per_um3": {"400 to 700 nm": 9.7, "700 to 1350 nm": 5.1}, "mean_interband_ε2_from_800_to_2500_nm": 17}, "structure": {"cell": {"a": 4.185, "c": 4.434}, "sites": [["Hf", "1a", 0, 0, 0], ["Ti", "2e", 0, 0.5, 0.5], ["Al", "1c", 0.5, 0.5, 0], ["C", "1b", 0, 0, 0.5]], "relaxed_in": "r²SCAN", "starting_structure": "a calculated one from the Alexandria database"}, "ground_state": {"method": "r²SCAN", "program": "dft", "energy_above_hull_meV_per_atom": 51, "magnetic_order": "none"}, "notes_on_the_results": {"notes": ["The free electrons' plasma energy is 3.35 eV (3.2 across c and 3.6 along c). The plasmon is given for light polarised along c, where the crystal conducts best. That polarisation's ε₁ first rises through zero at 0.77 eV, but with an ε₂ of 18 that is too damped to count as a plasmon. The lowest zero that is sharp, or has little loss, is the plasmon at 10.21 eV.", "Up to 8 eV, the mean ε₂ of the transitions between bands has local peaks of 21 at 0.6 eV, 25 at 2.6 eV and 11 at 5.6 eV. For light polarised along c, the ε₂ of the transitions between bands is already over 1 at 0.3 eV, the lowest energy that is looked at, so no onset is given. A clear window, in which it stays under 1 just above the plasmon, is looked for only where the plasmon lies under 5 eV.", "At 633 nm, depending on the polarisation, it reflects 47% across c and 50% along c, a contrast of 3 points.", "Between 0.5 and 5 eV, a small sphere of it in water absorbs with its most prominent peak at 4.56 eV, where its cross-section for each volume is 70 μm² per μm³ and ε is −3.6 + 5.8i for the polarisation that absorbs most. The sphere's plasmon needs ε₁ near −3.5 and a small ε₂.", "From 5.57 eV to 6.34 eV, ε₁ is negative for one polarisation and positive for another, and that is the widest of several such stretches. But to count as hyperbolic it has to be larger in size than ε₂ in both, and no such range is 0.05 eV wide. Within that stretch it comes nearest at 5.82 eV, where ε is −3.0 + 11i across c and 2.1 + 7.9i along c."]}, "run_times": {"this_property": ["r²SCAN single point with independent-particle optics (5 atoms, 768 k-points, 384-point k-mesh for the optics, 69 bands, k·p interpolation between the k-points): 38 s on 4 vCPUs (AMD EPYC)."]}}